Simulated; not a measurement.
{"formula": "K2Zn3S4", "space_group": "Ibam", "property": "spin–orbit splittings at the band edges", "method": {"name": "r²SCAN with spin–orbit coupling", "program": "dft", "known_error": "In our tests on 11 semiconductors with no atom heavier than tellurium, r²SCAN's split-off energies were typically 5% under the measured ones (in Carrier and Wei, arXiv:cond-mat/0403409), while its gaps are usually too narrow, and its spin splittings have had only one test against measurement (Sakano et al., arXiv:1205.3005)."}, "notes": ["The bands, and so the gap, were made self-consistent with spin–orbit coupling, with no atom moved.", "The crystal has an inversion, which with time reversal keeps every level twofold, so no band's spins are split.", "Coordinates of k are in the reciprocal axes of the conventional cell.", "The remaining notes are on the crystal's structure and ground state.", "The gap in r²SCAN is typically 20 to 30% too narrow, by our tests."], "values": {"r²SCAN_gap_without_the_coupling_eV": 3.24, "r²SCAN_gap_with_the_coupling_eV": 3.23, "valence_top_at": "zone-boundary point k = (0, 0, 1)", "conduction_bottom_at": "Γ", "valence_spin_splitting_meV": 0, "valence_spin_splitting_coefficient_α_eV_Å": 0, "conduction_spin_splitting_meV": 0, "conduction_spin_splitting_coefficient_α_eV_Å": 0}, "measured": ["Measured on K2Zn3S4 (P2/c): band gap 3.7 eV (powder, diffuse reflectance)."], "structure": {"cell": {"a": 5.693, "b": 10.884, "c": 13.232}, "sites": [["K", "8j", 0.2359, 0.3776, 0], ["Zn", "4a", 0, 0, 0.25], ["Zn", "8g", 0, 0.2765, 0.25], ["S", "16k", 0.2233, 0.1319, 0.1472]], "relaxed_in": "r²SCAN", "starting_structure": "a calculated one from the Materials Project"}, "ground_state": {"method": "r²SCAN", "program": "dft", "energy_above_hull_meV_per_atom": 0, "magnetic_order": "none"}, "notes_on_the_results": {"notes": ["Without the coupling, neither edge is a threefold level that lies clear of the other bands, so no split-off energy is given."]}, "run_times": {"this_property": ["r²SCAN+SOC single point with band energies (18 atoms, 32 k-points, with a search for the band edges over many further k-points): 19 s on 16 vCPUs (AMD EPYC)."]}}